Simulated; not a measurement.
{"formula": "Nb3Rh2Ir3", "space_group": "Pmmm", "property": "relaxed structure and formation energy", "method": {"name": "r²SCAN", "program": "dft", "known_error": "On alloys and other crystals with few anions or none in our tests, it missed measured formation enthalpies by 0.05 eV per atom and volumes by 1.5% on average. Its competing phases and elements may have used any of our builds. Put on one zero, their energies agreed within 0.13 meV per atom in nine of ten, but about one magnetic run in fifty ended in another state."}, "notes": ["A learned potential took the relaxation's first steps, and DFT finished it. No distortion of lower symmetry was looked for, except any that an order of spins or orbitals brings, so the crystal may be unstable against one.", "The values with spin–orbit coupling rest on a further run, with no atom moved. All the others leave it out.", "The hull is built from a list of measured and predicted phases of these elements, in the same method. Most of those were relaxed by a learned potential and then loosely by DFT, which in a few left the potential's cell as it was.", "In our tests the cohesive energies of 22 transition metals missed by 0.4 eV per atom on average, and a compound carries its elements' errors in proportion.", "The states at the Fermi level are averaged over about 0.1 eV.", "A label such as Nb1 counts that element's sites, in the structure's order.", "The formation energy is relative to bcc Nb, fcc Rh and fcc Ir.", "Our list of phases has no other structure of this formula, so none was compared."], "values": {"formation_energy_eV_per_atom": -0.57, "energy_above_hull_meV_per_atom": 33, "cohesive_energy_eV_per_atom": 7.01, "band_gap_eV": 0.0, "states_at_fermi_level_per_eV_per_atom": 0.76, "unenhanced_sommerfeld_coefficient_mJ_per_K2_per_mol_of_atoms": 1.79, "density_g_per_cm3": 14.43, "volume_Å3_per_atom": 15.27, "magnetic_order": "none", "formation_energy_with_spin_orbit_eV_per_atom": -0.57, "band_gap_with_spin_orbit_eV": 0.0, "states_at_fermi_level_with_spin_orbit_per_eV_per_atom": 0.76, "dimensions_of_bonding": 3, "is_polar": false, "nearest_neighbours_Å": {"Nb–Ir": 2.72, "Nb–Rh": 2.75}, "neighbours": {"Nb1": "4 Ir at 2.75 Å, 4 Rh at 2.83 Å and 4 Nb at 2.89 Å [cuboctahedron]", "Nb2": "6 Ir (2 at 2.72, 2 at 2.73 and 2 at 2.88 Å), 4 Rh at 2.75 Å and 2 Nb at 2.89 Å [cuboctahedron]", "Rh": "6 Nb (4 at 2.75 and 2 at 2.83 Å) and 6 Ir (2 at 2.76, 2 at 2.77 and 2 at 2.84 Å) [cuboctahedron]", "Ir1": "4 Nb at 2.73 Å, 4 Ir at 2.75 Å and 4 Rh at 2.76 Å [cuboctahedron]", "Ir2": "8 Nb (4 at 2.75 and 4 at 2.88 Å) and 4 Rh at 2.84 Å [cuboctahedron]", "Ir3": "4 Nb at 2.72 Å, 4 Ir at 2.75 Å and 4 Rh at 2.77 Å [cuboctahedron]"}, "shortest_distances_of_other_pairs_Å": {"Rh–Rh": 3.88}, "lowest_mixture_of_other_formulas": [{"formula": "NbIr", "space_group": "Cmcm", "share_of_atoms": 0.5, "formation_energy_eV_per_atom": -0.59}, {"formula": "NbRh3", "space_group": "P6_3/mmc", "share_of_atoms": 0.333, "formation_energy_eV_per_atom": -0.582, "structure_is_from": "the Materials Project"}, {"formula": "NbIr3", "space_group": "P6_3/mmc", "share_of_atoms": 0.167, "formation_energy_eV_per_atom": -0.687, "structure_is_by_analogy": true}], "energy_above_that_mixture_meV_per_atom": 33}, "structure": {"cell": {"a": 3.879, "b": 3.908, "c": 8.057}, "sites": [["Nb", "1a", 0, 0, 0], ["Nb", "2r", 0, 0.5, 0.2637], ["Rh", "2s", 0.5, 0, 0.2561], ["Ir", "1c", 0, 0, 0.5], ["Ir", "1f", 0.5, 0.5, 0], ["Ir", "1h", 0.5, 0.5, 0.5]], "relaxed_in": "r²SCAN", "before_relaxation": {"source": "a calculated one from the Alexandria database", "space_group": "Pmmm", "cell": {"a": 3.912, "b": 3.948, "c": 8.099}, "sites": [["Nb", "1a", 0, 0, 0], ["Nb", "2r", 0, 0.5, 0.2625], ["Rh", "2s", 0.5, 0, 0.2556], ["Ir", "1c", 0, 0, 0.5], ["Ir", "1f", 0.5, 0.5, 0], ["Ir", "1h", 0.5, 0.5, 0.5]]}}, "notes_on_the_results": {"notes": ["The NbIr₃ in the mixture lies 9 meV per atom below a measured form, which is in space group Pm-3m (COD 1538111).", "No lower state came from starting with parallel or opposed spins. The first, coarse run had moments, which died in the relaxation."]}, "run_times": {"relaxation_and_ground_state": ["The learned potential PET-MAD, first guess at the structure, which DFT may not use (8 atoms): 22 s on 4 vCPUs (AMD EPYC).", "r²SCAN single point, 9 runs (8 atoms): from 8 s (294 k-points, light settings) to 18 s (726 k-points) on 4 vCPUs (AMD EPYC), summing to 1.8 min.", "r²SCAN single point, 5 runs (16 atoms, spin-polarised, light settings): from 14 s (150 k-points) to 17 s (160 k-points) on 16 vCPUs (AMD EPYC), summing to 75 s.", "r²SCAN relaxation, 2 runs (8 atoms, 294 k-points, spin-polarised, 5 steps): 15 to 17 s each on 16 vCPUs (AMD EPYC).", "r²SCAN single point with band energies (8 atoms, 392 k-points, bands at 324 k-points): 9 s on 16 vCPUs (AMD EPYC).", "r²SCAN single point with density of states (8 atoms, 144 k-points, 1,152-point k-mesh for the density of states): 20 s on 4 vCPUs (AMD EPYC).", "r²SCAN+SOC single point with density of states (8 atoms, 144 k-points, 1,152-point k-mesh for the density of states): 33 s on 16 vCPUs (AMD EPYC).", "Together these used 50 vCPU-minutes."]}}